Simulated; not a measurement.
{"formula": "HfS2", "space_group": "R-3m", "property": "Raman spectrum", "method": {"name": "harmonic modes at Γ, from force constants by displacements in r²SCAN+rVV10, and Born charges and Raman tensors by perturbation theory in r²SCAN, with Placzek's formula for a powder's areas at 532 nm and 300 K, off resonance", "program": "The DFT code, with our own scripts for the modes, their symmetries and their areas", "known_error": "In our tests on 40 insulators, half of 110 measured Raman lines were met within 1.4%, and nine in ten within 7%; the line of largest area was the one that is measured strongest in 8 of 10 crystals (whose spectra we took from memory), and no efficiency was set against a measured one."}, "notes": ["Strongest means of largest area. Widths aren't calculated, and a narrow line may stand taller.", "Only a few kinds of bond are examined in naming a mode's motion, so it may also stretch others.", "The values leave out spin–orbit coupling.", "The remaining notes are on the crystal's structure and ground state.", "The gap in r²SCAN+rVV10 is typically 20 to 30% too narrow, by our tests."], "caution": "Some of these results are doubtful; see the notes after them.", "values": {"lines_allowed_by_symmetry": 6, "strongest_line_cm-1": 335, "strongest_line_percent_of_area": 71, "strongest_line_efficiency_1e-9_per_cm_per_sr": 1900, "total_efficiency_1e-9_per_cm_per_sr": 2600, "lines": [{"frequency_cm-1": 20, "symmetry": "Eg", "area_percent_of_strongest": null, "kinetic_energy_and_motion": "Hf 76%, S 24%"}, {"frequency_cm-1": 44, "symmetry": "A1g", "area_percent_of_strongest": null, "kinetic_energy_and_motion": "Hf 75%, S 25%"}, {"frequency_cm-1": 161, "symmetry": "Eg", "area_percent_of_strongest": 1, "kinetic_energy_and_motion": "S 76%, Hf 24%; stretches Hf–S"}, {"frequency_cm-1": 264, "symmetry": "Eg", "area_percent_of_strongest": 39, "kinetic_energy_and_motion": "S 100%"}, {"frequency_cm-1": 333, "symmetry": "A1g", "area_percent_of_strongest": "<1", "kinetic_energy_and_motion": "S 75%, Hf 25%; stretches Hf–S"}, {"frequency_cm-1": 335, "symmetry": "A1g", "area_percent_of_strongest": 100, "kinetic_energy_and_motion": "S 100%"}], "optical_modes_by_where_symmetry_allows_them": {"Raman": "3A1g + 3Eg", "infrared": "2A2u + 2Eu"}, "mean_electronic_permittivity": 7.36}, "measured": ["Measured on HfS2 (CdI2 type, P-3m1): electronic permittivity 6.2 (in the basal plane, 298 K, infrared reflectance).", "Measured on HfS2 (P-3m1): electronic permittivity 6.2 (in the basal plane, infrared reflectivity).", "Measured on HfS2 (P-3m1): electronic permittivity 6.2 (in the basal plane)."], "structure": {"cell": {"a": 3.632, "c": 35.655}, "sites": [["Hf", "6c", 0, 0, 0.0824], ["S", "6c", 0, 0, 0.2106], ["S", "6c", 0, 0, 0.3755]], "relaxed_in": "r²SCAN+rVV10", "starting_structure": "a calculated one from the Alexandria database"}, "ground_state": {"method": "r²SCAN+rVV10", "program": "dft", "energy_above_hull_meV_per_atom": 0, "magnetic_order": "none"}, "notes_on_the_results": {"notes": ["Its lines under 50 cm⁻¹ aren't counted among the strongest, in the shares or in the efficiencies. They lie close to the laser's own line, and their areas go nearly as the inverse square of an unsure frequency. As calculated, and in percent of the strongest line above 50 cm⁻¹, those areas are 11 at 20 and 1 at 44 cm⁻¹.", "In the vibration at 335 cm⁻¹, with the largest move of an atom taken as 0.1 Å, the first-order changes of length include +0.05 to +0.06 Å for Hf–S (2.54 Å long).", "For the three strongest lines above 50 cm⁻¹, the sites with at least 15% of the kinetic energy are: S2 (53%) and S1 (47%) in the A1g line at 335 cm⁻¹; S2 (51%) and S1 (49%) in the Eg line at 264 cm⁻¹; S1 (39%), S2 (37%) and Hf (24%) in the Eg line at 161 cm⁻¹. An element's sites are numbered in the structure's order.", "With a least direct gap of only 2.18 eV in r²SCAN+rVV10, the Raman strengths are rough, and in our test a gap of 1.2 eV gave ZnO the wrong strongest line. They grow fast as a gap narrows, so any error in the gap shows in them, and a laser of 2.33 eV that is near the real gap, or above it, gives other strengths, by resonance.", "A separate calculation of its harmonic spectrum, by frozen waves, found no imaginary mode at its own wavevectors."]}, "run_times": {"this_property": ["r²SCAN+rVV10 finite-difference Γ-point phonons with their ground state (6 atoms, 128 k-points): 13 s on 16 vCPUs (AMD EPYC).", "r²SCAN DFPT permittivity and Born charges with their ground state (6 atoms, 128 k-points, further k-points of its own for the field's response): 44 s on 4 vCPUs (AMD EPYC).", "r²SCAN DFPT Raman tensors and χ⁽²⁾ with their ground state (6 atoms, 100 k-points, 675-point k-mesh for the density and further k-points of its own for the field's response): 2.1 min on 16 vCPUs (AMD EPYC).", "Together these used 41 vCPU-minutes."]}}